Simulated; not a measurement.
{"formula": "Zn3BeTe4", "space_group": "I-42m", "property": "surface energy and band edges", "of": {"face": "(0 0 1)", "termination": "half a plane of Zn, with 2 Te at 1.55 Å beneath it as cut"}, "method": {"name": "r²SCAN+rVV10 on a slab, with HSE06 for the band edges that are marked so", "program": "dft", "known_error": "In our tests on ten faces, ionisation energies were on average 0.4 eV off in HSE06 and 0.8 in r²SCAN, and up to 1.1 and 1.7 too low (MgO), and seven faces' affinities 0.3 and 0.4 eV off on average, and up to 0.9 and 1.2; the surface energy is untested."}, "notes": ["The band edges are the crystal's own, and leave out the face's states in the gap.", "The cut leaves half of one plane on each side, and a face that ends in a whole plane can have very different values.", "The cut breaks 11.2 Zn–Te (2.62 Å) bonds per nm², for the two new faces together.", "The slab is bare and stoichiometric. A learned potential (PET-OMat) chose its cut and starting positions, from which r²SCAN+rVV10 relaxed it, with its middle held. A reconstruction may have been missed.", "The remaining notes are on the crystal's structure and ground state.", "The gap in r²SCAN+rVV10 is typically 20 to 30% too narrow, by our tests.", "With spin–orbit coupling a gap in r²SCAN+rVV10 is usually too narrow, so it needn't be nearer the real one than the gap without."], "caution": "Some of these results are doubtful; see the notes after them.", "values": {"surface_energy_J_per_m2": 0.65, "ionisation_energy_eV": 5.13, "electron_affinity_eV": 2.83, "ionisation_energy_hse06_eV": 5.34, "electron_affinity_hse06_eV": 2.56, "gap_at_face_eV": 1.97, "empty_surface_states_below_conduction_bottom_eV": 0.32, "tensile_surface_stress_averaged_over_directions_N_per_m": -0.2, "outer_atoms_move_out_from_slab_middle_A": {"Zn": -1.3}}, "structure": {"cell": {"a": 5.972, "c": 11.918}, "sites": [["Zn", "2a", 0, 0, 0], ["Zn", "4d", 0, 0.5, 0.25], ["Be", "2b", 0, 0, 0.5], ["Te", "8i", 0.2368, 0.2368, 0.3802]], "relaxed_in": "r²SCAN+rVV10", "starting_structure": "a calculated one from the Alexandria database", "slab": {"atoms": 32, "thickness_A": 23.8, "surface_cell": {"a": 5.97, "b": 5.97, "gamma": 90.0}}}, "ground_state": {"method": "r²SCAN+rVV10", "program": "dft", "energy_above_hull_meV_per_atom": 6, "magnetic_order": "none"}, "notes_on_the_results": {"notes": ["Relaxing moves Zn atoms by up to 1.3 Å, so the values are of a face that has rearranged, and may no longer end as it was cut.", "The values leave out spin–orbit coupling, which takes the crystal's gap from 2.29 to 2.02 eV, and can move both band edges."]}, "run_times": {"this_property": ["The learned potential PET-OMat, first guess at the structure, which DFT may not use (8 atoms): 12 s on 4 vCPUs (AMD EPYC).", "The learned potential PET-OMat, screening and relaxations of candidate slabs, 3 runs (at most 128 atoms): from 47 s (1 face) to 4.3 min (13 faces) on 16 vCPUs (AMD EPYC), summing to 6.1 min.", "r²SCAN+rVV10 single point, 6 runs (cell with vacuum): from 14 s (40 atoms, 3 k-points) to 45 s (64 atoms, 8 k-points) on 16 vCPUs (AMD EPYC), summing to 2.5 min.", "r²SCAN+rVV10 single point, 7 runs: from 9 s (8 atoms, 54 k-points) to 42 s (24 atoms, 16 k-points, cell with vacuum) on 4 vCPUs (AMD EPYC), summing to 2.6 min.", "r²SCAN+rVV10 relaxation in a fixed cell, 6 runs (cell with vacuum): from 14 s (32 atoms, 9 k-points, 2 steps) to 33 s (64 atoms, 3 k-points, 5 steps) on 16 vCPUs (AMD EPYC), summing to 2.2 min.", "r²SCAN+rVV10 single point with band energies, 3 runs (cell with vacuum): from 43 s (40 atoms, 9 k-points, bands at 13 k-points) to 3.0 min (64 atoms, 8 k-points, bands at 18 k-points) on 16 vCPUs (AMD EPYC), summing to 4.5 min.", "r²SCAN+rVV10 single point with band energies, 2 runs (8 atoms, bands at 1 k-point): 8 s (32 k-points) and 9 s (75 k-points) on 4 vCPUs (AMD EPYC).", "HSE06 single point with band energies (8 atoms, 75 k-points, bands at 4 k-points): 19 s on 16 vCPUs (AMD EPYC).", "HSE06 single point, 3 runs (cell with vacuum): from 23 s (24 atoms, 4 k-points) to 87 s (40 atoms, 3 k-points) on 16 vCPUs (AMD EPYC), summing to 2.6 min.", "Together these used 5.1 vCPU-hours.", "These runs were for 3 cuts of its faces together."]}}